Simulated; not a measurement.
{"formula": "Cs2LiRuI6", "space_group": "P-3m1", "property": "a calculation that gave no result", "of": {"calculation": "magnetocrystalline anisotropy", "settings": {"functional": "r2SCAN", "self-consistent": false}}, "method": {"name": "magnetocrystalline anisotropy, for the crystal as relaxed in r²SCAN+rVV10", "program": "dft"}, "notes": ["The remaining notes are on the crystal's structure and ground state.", "Without a U, the gap in r²SCAN+rVV10 of a compound with moments on an open d shell can be several times too narrow.", "The magnetic orders were compared without spin–orbit coupling, which is strong on Ru, and can change which is lowest.", "r²SCAN+rVV10 can choose the wrong magnetic order, or give one to a crystal that really has none."], "caution": "The crystal's structure or ground state is in some doubt; see the notes after the results.", "structure": {"cell": {"a": 7.991, "c": 6.818}, "sites": [["Cs", "2d", "1/3", "2/3", 0.2559], ["Li", "1a", 0, 0, 0], ["Ru", "1b", 0, 0, 0.5], ["I", "6i", 0.1618, 0.8382, 0.7293]], "relaxed_in": "r²SCAN+rVV10", "starting_structure": "a calculated one, made by putting other elements into a structure from the Materials Project or the Crystallography Open Database and relaxing it with the learned potential PET-OMat"}, "ground_state": {"method": "r²SCAN+rVV10", "program": "dft", "energy_above_hull_meV_per_atom": 2, "magnetic_order": "antiferromagnetic", "kind_of_order_is_decided_in_this_method": false}, "notes_on_the_results": {"notes": ["The anisotropy is not settled, since second variation couldn't be solved, and self-consistent runs alone aren't made for an order of so low a symmetry. The finest k-mesh has 24 points, with a smearing of 0.05 eV.", "The remaining notes are on the crystal's structure and ground state.", "The magnetic order is undecided, since the states that were compared may fill their orbitals differently.", "In its magnetic order, a distortion strains the crystal by up to 0.8% and shifts atoms by up to 0.03 Å, which is averaged out in the structure that is given.", "The ground state's band edges weren't searched for again with spin–orbit coupling, so its gap with that may be too wide."]}, "run_times": {"this_calculation": ["r²SCAN single point with force-theorem magnetic anisotropy, stopped by an error (20 atoms, 24 k-points, spin-polarised): 9.6 min on 16 vCPUs (Intel Xeon).", "r²SCAN single point (20 atoms, 24 k-points, spin-polarised): 90 s on 16 vCPUs (AMD EPYC).", "pymatgen, Ewald sums of magnetic dipoles: 1 s on 4 vCPUs (Intel Xeon).", "Together these used 3.0 vCPU-hours."]}}